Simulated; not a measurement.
{"formula": "Zn6InGa12", "space_group": "R-3m", "property": "relaxed structure and formation energy", "method": {"name": "r²SCAN", "program": "dft", "known_error": "On alloys and other crystals with few anions or none in our tests, it missed measured formation enthalpies by 0.05 eV per atom and volumes by 1.5% on average. Its competing phases and elements may have used any of our builds. Put on one zero, their energies agreed within 0.13 meV per atom in nine of ten, but about one magnetic run in fifty ended in another state."}, "notes": ["The hull is built from a list of measured and predicted phases of these elements, in the same method. Most of those were relaxed by a learned potential and then loosely by DFT, which in a few left the potential's cell as it was.", "The states at the Fermi level are averaged over about 0.1 eV.", "A label such as Ga1 counts that element's sites, in the structure's order.", "The formation energy is relative to hcp Zn, tetragonal In and α-Ga.", "Our list of phases has no other structure of this formula, so none was compared."], "structure": {"cell": {"a": 11.855, "c": 8.41}, "sites": [["Zn", "18h", 0.1281, 0.8719, 0.5678], ["In", "3a", 0, 0, 0], ["Ga", "18g", 0.3836, 0, 0.5], ["Ga", "18h", 0.0852, 0.9148, 0.267]], "relaxed_in": "r²SCAN", "before_relaxation": {"source": "a calculated one from the Alexandria database", "space_group": "R-3m", "cell": {"a": 12.054, "c": 8.586}, "sites": [["Zn", "18h", 0.1309, 0.8691, 0.5662], ["In", "3a", 0, 0, 0], ["Ga", "18g", 0.3848, 0, 0.5], ["Ga", "18h", 0.0831, 0.9169, 0.274]]}}, "values": {"formation_energy_eV_per_atom": 0.101, "energy_above_hull_meV_per_atom": 102, "cohesive_energy_eV_per_atom": 2.28, "band_gap_eV": 0.0, "states_at_fermi_level_per_eV_per_atom": 0.37, "unenhanced_sommerfeld_coefficient_mJ_per_K2_per_mol_of_atoms": 0.87, "density_g_per_cm3": 6.54, "volume_Å3_per_atom": 17.96, "magnetic_order": "none", "dimensions_of_bonding": 3, "is_polar": false, "nearest_neighbours_Å": {"Zn–Ga": 2.68, "In–Ga": 2.85}, "neighbours": {"Zn": "8 Ga at 2.68 to 2.84 Å and 2 Zn at 2.87 Å", "In": "6 Ga at 2.85 Å", "Ga1": "4 Zn (2 at 2.68 and 2 at 2.74 Å) and 5 Ga (2 at 2.69, 1 at 2.76 and 2 at 2.99 Å)", "Ga2": "4 Zn (1 at 2.68, 2 at 2.70 and 1 at 2.84 Å), 4 Ga (2 at 2.69 and 2 at 3.03 Å) and 1 In at 2.85 Å"}, "lowest_mixture_of_other_formulas": [{"formula": "Ga", "share_of_atoms": 0.632}, {"formula": "Zn", "share_of_atoms": 0.289}, {"formula": "ZnIn2", "space_group": "Fm-3m", "share_of_atoms": 0.079, "formation_energy_eV_per_atom": -0.011, "structure_is_from": "Alexandria"}], "energy_above_that_mixture_meV_per_atom": 102}, "notes_on_the_results": {"notes": ["DFT reaches this structure both by itself and after a learned potential has taken the relaxation's first steps. No distortion of lower symmetry was looked for, except any that an order of spins or orbitals brings, so the crystal may be unstable against one.", "No lower state came from starting with parallel spins."]}, "run_times": {"relaxation_and_ground_state": ["The learned potential PET-MAD, first guess at the structure, which DFT may not use (19 atoms): 16 s on 4 vCPUs (AMD EPYC).", "r²SCAN single point, 3 runs (19 atoms): from 15 s to 29 s (both of those: 3×3×3 k-mesh, spin-polarised) on 4 vCPUs (Intel Xeon), summing to 61 s.", "r²SCAN single point, 3 runs (19 atoms): from 8 s (7×7×7 k-mesh) to 13 s (5×5×5 k-mesh, spin-polarised, light settings) on 16 vCPUs, summing to 31 s.", "r²SCAN relaxation, 3 runs (19 atoms): from 7 s (5×5×5 k-mesh, 2 steps) to 41 s (5×5×5 k-mesh, 11 steps) on 16 vCPUs, summing to 62 s.", "r²SCAN single point with band energies (19 atoms, 175 k-points, bands at 103 k-points): 19 s on 16 vCPUs (Intel Xeon).", "Together these used 35 vCPU-minutes."]}}